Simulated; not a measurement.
{"formula": "BaCu2Sb2Se6", "space_group": "P-1", "property": "band gap", "method": {"name": "HSE06, without phonons or spin–orbit coupling, but for the values that name the coupling", "program": "dft", "known_error": "In our tests on 80 compounds of Cu or Ag, HSE06 missed the measured gap by 0.35 eV on average, and was usually too narrow."}, "notes": ["HSE06's band edges were sought on its k-mesh, at points where the ground state's bands lie at or near their edges, and where its own levels pointed to a narrower gap. So a place that symmetry doesn't fix is usually taken from those bands, and is only rough.", "The change that spin–orbit coupling makes to the gap is from HSE06 made self-consistent with it.", "Coordinates of k are in the reciprocal axes of the conventional cell."], "structure": {"cell": {"a": 6.063, "b": 7.335, "c": 8.585, "alpha": 77.52, "beta": 72.88, "gamma": 65.78}, "sites": [["Ba", "1a", 0, 0, 0], ["Cu", "2i", 0.4327, 0.1988, 0.6727], ["Sb", "2i", 0.1229, 0.2144, 0.4545], ["Se", "2i", -0.0046, 0.3812, 0.7242], ["Se", "2i", 0.2823, 0.8043, 0.5903], ["Se", "2i", 0.4087, 0.0748, 0.1321]], "relaxed_in": "r²SCAN+rVV10", "starting_structure": "a calculated one from the Alexandria database"}, "values": {"band_gap_eV": 0.9, "gap_type": "indirect", "valence_top_at": "near k = (0.33, 0.02, 0.2)", "conduction_bottom_at": "near k = (0.52, 0.29, 0.52)", "least_direct_gap_eV": 1.0, "least_direct_gap_at": "zone-boundary point k = (0.5, 0.5, 0.5)", "band_gap_with_spin_orbit_eV": 0.87, "least_direct_gap_with_spin_orbit_eV": 0.98}, "ground_state": {"method": "r²SCAN+rVV10", "program": "dft", "energy_above_hull_meV_per_atom": 150, "band_gap_eV": 0.48, "band_gap_with_spin_orbit_eV": 0.46, "magnetic_order": "none"}, "run_times": {"this_property": ["HSE06 single point with band energies (11 atoms, 60 k-points, bands at 11 k-points): 33 s on 32 vCPUs (AMD EPYC).", "HSE06 single point with band energies (11 atoms, 12 k-points, bands at 3 k-points): 15 s on 16 vCPUs (AMD EPYC).", "HSE06 single point (11 atoms, 60 k-points): 26 s on 32 vCPUs (AMD EPYC).", "HSE06+SOC single point with band energies (11 atoms, 12 k-points, bands at 3 k-points): 68 s on 32 vCPUs (AMD EPYC).", "Together these used 72 vCPU-minutes."]}}